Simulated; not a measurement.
{"formula": "La3CoRh", "space_group": "P2_1/m", "property": "orbital make-up of the electronic states", "method": {"name": "r²SCAN, with Löwdin's projections of the states", "program": "our DFT code", "known_error": "In our tests on 61 crystals, our DFT code and VASP agreed within 0.05 eV on a centre and 1 point on a share nine times in ten, but another choice of orbitals often changes a share by 10 to 60% of itself, and typically moves a centre by 0.1 eV, or by 0.3 for an early metal's d and 0.7 for a metal's p."}, "notes": ["Our DFT code projects the states on free atoms' orbitals, made orthogonal by Löwdin's method, and our own script averages over energy, so counts and shares are approximate.", "The remaining notes are on the crystal's structure and ground state.", "r²SCAN puts the magnetic metals Cr, Fe and Co too low in energy beside many of their compounds, so one that has been made can seem unstable, most of all where that element is among its competing phases.", "r²SCAN can give a metal moments that are too large, or that the real one lacks, and can choose the wrong order."], "caution": "Some of these results are doubtful; see the notes after them.", "structure": {"cell": {"a": 7.4, "b": 3.931, "c": 10.075, "beta": 104.37}, "sites": [["La", "2e", 0.1417, 0.25, 0.2946], ["La", "2e", 0.268, 0.25, 0.9629], ["La", "2e", 0.6427, 0.25, 0.3453], ["Co", "2e", 0.0377, 0.25, 0.5522], ["Rh", "2e", 0.6218, 0.25, 0.8358]], "relaxed_in": "r²SCAN", "starting_structure": "a calculated one from the Alexandria database"}, "values": {"filled_shells": null, "shares_at_the_fermi_level_percent": null}, "ground_state": {"method": "r²SCAN", "program": "our DFT code", "energy_above_hull_meV_per_atom": 90, "magnetic_order": "ferromagnetic", "kind_of_order_is_decided_in_this_method": false}, "notes_on_the_results": {"notes": ["A run for this analysis departs from the ground state's: a moment differs by 0.29 μB. So one of the two isn't converged, or they are in different states. For that reason its figures, which follow, don't count as the crystal's values. Filled states per atom, of the shells that this analysis covers, with their centre, and in brackets their mean energies around the 10% and the 90% mark: La 5d, 2.2 electrons at −1.68 eV (−3.22 to −0.26); La 4f, 0.2 electrons at −1.69 eV (−2.91 to −0.25); Co 3d, 7.8 electrons at −2.21 eV (−3.71 to −0.86); Rh 4d, 8.3 electrons at −2.52 eV (−3.06 to −1.88). Energies are from the Fermi level, and states are counted down to −12 eV, or −17 for La 5d. A shell may have gaps between its marks, and a little weight in a distant band can pull either one far out. The d shell of La is wide enough to take in part of its neighbours' states, so its count can be too high. The f shell of La is empty in the free atom, so what is counted in it is mixed in from other states, and depends much on the projection.", "A run for this analysis departs from the ground state's: a moment differs by 0.29 μB. So one of the two isn't converged, or they are in different states. For that reason its figures, which follow, don't count as the crystal's values. States at the Fermi level, per eV and per atom of each element: La 5d 0.858, La 4f 0.078, Co 3d 0.401 and Rh 4d 0.163. So the states there are 64% La 5d, 6% La 4f, 10% Co 3d, 4% Rh 4d and 16% in other orbitals. The d shell of La is wide enough to take in part of its neighbours' states, so its share can be too high. The f shell of La is empty in the free atom, so its share depends much on the projection. All the states, of both spins, per eV and atom: 0.802 at the Fermi level. Below it they average 0.794 over 0.3 eV and 0.872 over 1.5 eV, and above it 1.007 and 1.233. Within 1.5 eV of the Fermi level, and averaged over about 0.1 eV, that density is highest (1.73) at the upper end of that range. It is lowest (0.60) at −1.25 eV.", "The remaining notes are on the crystal's structure and ground state.", "The magnetic order is undecided, since the lowest states are too close to rank with confidence."]}, "run_times": {"this_property": ["Our DFT code, r²SCAN single point with density of states, 2 runs (10 atoms, 1,071-point k-mesh for the density of states, spin-polarised): 1.8 min (180 k-points) and 4.2 min (672 k-points) on 16 vCPUs (AMD EPYC)."]}}